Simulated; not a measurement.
{"formula": "BiTaO4", "space_group": "Pnna", "property": "point defect", "of": {"defect": "interstitial H"}, "method": {"name": "DD-RSH-CAM supercell at one k-point, with the atoms held where r²SCAN left them after a search in PBEsol, and corrected for its size", "program": "VASP 6.6.1, with our DFT code for the band gap and the permittivities, and pydefect 0.10.1 for the correction", "known_error": "Hydrogen's levels were 0.13 eV from measured ones on average in eight semiconductors, though in wide gaps it came out deep where a shallow state is also seen."}, "notes": ["Charges from +1 to −1 were calculated, in a supercell of 96 atoms whose images lie 11.3 Å apart. There, at one mean-value k-point, away from Γ, VASP relaxed twelve defect structures with PBEsol, and then, with r²SCAN, the best at each charge that the defect held. A relaxation stops, often at its first step in the second functional, once it is predicted to gain under 4 meV more in the first or 8 meV in the second, and that gain is counted. One that runs out of steps may have up to 50 meV left. The size correction (after Kumagai and Oba) uses a static permittivity of 30 to 112 by axis.", "Only its likeliest places were calculated, so a lower one may have been missed. Only the nearest neighbours are listed, so longer bonds may be left out.", "The remaining notes are on the crystal's structure and ground state.", "With spin–orbit coupling a gap in r²SCAN is usually too narrow, so it needn't be nearer the real one than the gap without."], "values": {"host_band_gap_eV": 5.22, "stable_charges": [1, -1], "transition_levels": [{"charges": "+1/-1", "above_valence_band_eV": 4.29, "below_conduction_band_eV": 0.93}]}, "structure": {"cell": {"a": 5.66, "b": 11.801, "c": 4.985}, "sites": [["Bi", "4c", 0.25, 0, 0.2209], ["Ta", "4d", 0.6361, 0.25, 0.25], ["O", "8e", 0.0849, 0.0977, 0.9123], ["O", "8e", 0.1435, 0.6959, 0.0058]], "relaxed_in": "r²SCAN", "starting_structure": "a measured one from the Crystallography Open Database"}, "ground_state": {"method": "r²SCAN", "program": "our DFT code", "energy_above_hull_meV_per_atom": 0, "magnetic_order": "none"}, "notes_on_the_results": {"notes": ["VASP then ran DD-RSH-CAM on four of the defect's structures and on the perfect cell, with the atoms held. Those are the states that were stable in r²SCAN or might become so, and the hybrid hasn't tested any other charge. The valence-band top is the perfect cell's highest level, moved by r²SCAN's step from its k-point to the true top, and the gap of 5.2 eV is DD-RSH-CAM's by our DFT code. These values leave out spin–orbit coupling, which narrows the ground state's gap by 0.27 eV. DD-RSH-CAM's share of exact exchange falls from 100% at short range to 19% at long range, which is the inverse of the crystal's electronic permittivity, and is half way between at 0.4 Å. Where a band edge is made of d levels whose shell isn't full, DD-RSH-CAM's gap can be far too wide: by 1 to 3 eV in the monoxides from MnO to NiO (Liu et al., 2020, J. Phys.: Condens. Matter 32, 015502). In our tests it is 0.7 eV too wide in TiO₂, whose shell is empty, and in LiCoO₂, whose cobalt has no moment, it is 6.5 eV where HSE06 gives 4.2.", "As the Fermi level rises through the gap, the defect's charge goes from +1 to −1. (+1/−1) lies 4.29 eV above the valence-band top and 0.93 eV below the conduction-band bottom. It takes more than one electron at once (negative U), and there the charge 0 lies 0.41 eV higher.", "Counting from the valence-band top, the study from r²SCAN's energies, in HSE06's gap of 4.5 eV, has (+1/−1) at 3.52 eV. That puts (+1/−1) 0.93 eV below HSE06's conduction-band bottom.", "At a charge of +1, it has 1 O at 0.98 Å. At a charge of −1, it has 2 Bi at 1.93 to 2.00 Å.", "The remaining notes are on the crystal's structure and ground state.", "Without spin–orbit coupling, a wide gap in r²SCAN of an oxide of Bi is typically within about 10% of the measured edge of absorption."]}, "run_times": {"this_property": ["Our DFT code, r²SCAN DFPT permittivity and Born charges with their ground state (24 atoms, 24 k-points, further k-points of its own for the field's response): 31 s on 16 vCPUs (AMD EPYC).", "Our DFT code, RPA@r²SCAN dielectric matrix at one q-point with its ground state (24 atoms, 2 k-points, 1,389 empty bands, 150 eV screening cutoff): 46 s on 16 vCPUs (AMD EPYC).", "Our DFT code, DD-RSH-CAM single point (24 atoms, 18 k-points): 67 s on 16 vCPUs (AMD EPYC).", "Our DFT code, DD-RSH-CAM's screened stand-in single point with band energies (24 atoms, 18 k-points, bands at 3 k-points): 1.9 min on 16 vCPUs (AMD EPYC).", "Our DFT code, r²SCAN single point (24 atoms, 24 k-points): 12 s on 4 vCPUs (AMD EPYC).", "Our DFT code, HSE06 single point with band energies (24 atoms, 18 k-points, bands at 3 k-points): 68 s on 16 vCPUs (AMD EPYC).", "Our DFT code, r²SCAN single point with band energies (24 atoms, 64 k-points, bands at 4 k-points): 22 s on 4 vCPUs (AMD EPYC).", "Our DFT code, r²SCAN DFPT Γ-point phonons, permittivity and Born charges with their ground state (24 atoms, 24 k-points, further k-points of its own for the field's response): 68 s on 16 vCPUs (AMD EPYC).", "Our DFT code, r²SCAN DFPT Γ-point phonons with their ground state (24 atoms, 120 k-points): 2.3 min on 16 vCPUs (AMD EPYC).", "pydefect, finite-size charge corrections, 22 runs: 2 to 4 s each on 4 vCPUs, summing to 60 s.", "Its runs, timed or not, include those on the perfect crystal, and the semilocal search for the defect's structures."]}}